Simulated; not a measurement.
{"formula": "Rb2ZrS3", "space_group": "Cmcm", "property": "refractive index and optical absorption", "method": {"name": "r²SCAN+rVV10 by independent particles, moved to HSE06's gap, without excitons, local fields, phonons or spin–orbit coupling", "program": "dft", "known_error": "In our tests on 54 crystals with direct gaps over 1.2 eV, it missed the refractive index measured below the gap by 3% on average, while Abbe numbers were about a quarter too high, and absorption near the edge was often only half the measured."}, "notes": ["The onsets share the error of HSE06's gap. In our tests on 150 semiconductors to which it gave 1 to 4 eV, HSE06 missed the measured gap by 0.3 eV on average, and was up to about 1 eV too narrow in ionic ones.", "Coordinates of k are in the reciprocal axes of the conventional cell.", "The remaining notes are on the crystal's structure and ground state.", "The gap in r²SCAN+rVV10 is typically 20 to 30% too narrow, by our tests."], "values": {"refractive_index_at_long_wavelengths": 2.1, "electronic_permittivity": 4.39, "refractive_index_at_589_nm": 2.23, "refractive_index_at_589_nm_by_polarisation": {"along a": 2.13, "along b": 2.19, "along c": 2.38}, "birefringence_at_long_wavelengths": 0.136, "birefringence_at_589_nm": 0.255, "abbe_number": null, "onset_of_direct_absorption_at_1_per_μm_eV": 2.64, "onset_above_band_gap_eV": 0.03, "onset_of_direct_absorption_at_10_per_μm_eV": 2.86, "direct_absorption_at_589_nm_per_μm": 0, "efficiency_of_an_ideal_solar_cell_0.5_μm_thick_by_direct_absorption_percent": 9.7}, "structure": {"cell": {"a": 12.181, "b": 8.785, "c": 6.828}, "sites": [["Rb", "8g", 0.1573, 0.1635, 0.25], ["Zr", "4c", 0, 0.586, 0.25], ["S", "4c", 0, 0.8534, 0.25], ["S", "8e", 0.3595, 0, 0]], "relaxed_in": "r²SCAN+rVV10", "starting_structure": "a calculated one, made by putting other elements into a structure from the Materials Project or the Crystallography Open Database and relaxing it with the learned potential PET-OMat"}, "ground_state": {"method": "r²SCAN+rVV10", "program": "dft", "energy_above_hull_meV_per_atom": 0, "magnetic_order": "none"}, "notes_on_the_results": {"notes": ["Every transition is moved up by 0.58 eV, which makes the least direct gap 2.62 eV, as in HSE06. That is also its band gap.", "The transition across r²SCAN+rVV10's least direct gap, at the zone-boundary point k = (1, 0, 0), is weak: its Kane energy 2|p|²/m is 0.78 eV, as a mean over polarisations (0.00 along a, 0.00 along b and 2.3 along c). The first transition at that point whose mean Kane energy is 1 eV or more lies 0.47 eV higher.", "Some polarisation reaches 1 per μm at 2.62 eV, and at 4.03 eV all of them do, a spread of 1.41 eV. By axis, it is first reached at 3.17 eV along a, 4.03 eV along b and 2.62 eV along c.", "Up to 10 eV, the mean ε₂, smoothed by 0.1 eV, has peaks of 1.5 at 2.9 eV, 6.3 at 4.9 eV, 5.5 at 6.9 eV and 4.2 at 8.5 eV.", "The mean index rises by 0.1803 from 656 to 486 nm, for an Abbe number of 6.9, which doesn't count, since the crystal absorbs at or near those wavelengths.", "Sunlight (AM1.5G) offers 4.9 mA/cm² above the band gap of 2.62 eV, of which a film 500 nm thick on a mirror, with no reflection at its front, absorbs 4.6. With only the radiative loss of a perfect absorber with that gap, a film's efficiency would be 9.7%."]}, "run_times": {"this_property": ["HSE06 single point with band energies (12 atoms, 36 k-points, bands at 2 k-points): 13 s on 16 vCPUs (AMD EPYC).", "r²SCAN+rVV10 single point with independent-particle optics (12 atoms, 48 k-points, 24-point k-mesh for the optics, 123 bands, k·p interpolation between the k-points): 97 s on 4 vCPUs (Intel Xeon).", "r²SCAN+rVV10 single point with independent-particle optics (12 atoms, 48 k-points, 1 k-point for the optics, 34 empty bands): 34 s on 4 vCPUs (Intel Xeon).", "Together these used 12 vCPU-minutes."]}}